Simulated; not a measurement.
{"property": "core-level binding energies and their shifts (XPS)", "surface": "Ir(111), with a quarter layer of O in fcc hollows (2×2)", "species": "HCHO (formaldehyde), after a reaction on the surface. It is split into CHO (bonded to the surface's Ir and O) and H (bonded to the surface's Ir). Within the adsorbate 1 C–H bond opened. Within the slab 2 Ir–O bonds opened.", "structure_from": "r²SCAN+rVV10 in our DFT code relaxed it, after a search with a learned potential. That search was for the whole adsorbate and met this product on the way, so other products may lie lower, and the barrier to it wasn't calculated. In that functional it lies at -2.46 eV from the clean slab and the free adsorbate.", "slab": "The slab was cut from the bulk crystal, with 4 atomic layers. The lowest 2 are held at the bulk's places. Here its cell has 64 Ir, 5 O, C and 2 H in all, on 1.02 nm², which makes 0.98 of the added species per nm².", "definition": "A binding energy is the energy that takes one electron out of that atom's core shell, with the other electrons relaxed and the nuclei held, as in the main line of an X-ray photoelectron spectrum (XPS). It counts from the Fermi level. For a shift from a gas, the clean face's work function is added. A shift is this line less the other, so that a positive one is a higher binding energy. Its initial-state part is the change in the depth of the shell's Kohn–Sham level without a hole, and its final-state part is the rest, which is negative where the hole is better screened. Satellites, multiplets and vibrations are left out.", "method": "Plane-wave PAW DFT in VASP 6.6.1, in r²SCAN, RPBE and PBEsol, all on that one structure, with a cutoff of 450 eV, real-space projectors, Gaussian smearing of 0.15 eV, a shifted 3×3 mesh, and the Coulomb kernel cut off across the vacuum. The PAW files are Ir, O, C and H. Each energy is the difference of two self-consistent total energies, with and without the hole (ΔSCF). The hole is spherical and has no spin, and the rest of the core is frozen. The runs have no spin. The electron goes to the Fermi level. Our own classical correction, for a charge and its mirror image with the calculated dipole, takes out the repulsion of the hole's periodic images. Charges are Bader's, from critic2, and count the hole's own. They're only a rough guide to a shift, since a hole makes its atom's basin swell, and the border between two atoms of one element moves easily. So a species' gain of Bader electrons overstates what the hole draws from the slab, most of all where its atom is bonded to the surface. A bond here is a distance within about 0.4 Å of the sum of two covalent radii.", "scale": "The calculation gives only differences, so each functional is made to match one measured line of each element, which no shift depends on: O 1s at 539.9 eV in H2O gas (as given by Ozaki et al., 2016); C 1s at 290.84 eV in CH4 gas (as given by Wang and Chong, 2025); Ir 4f7/2 at 60.8 eV from the Fermi level in iridium (as given by the X-Ray Data Booklet).", "known_errors": "Our lab check was on faces of metals, clean and with atoms or small molecules. r²SCAN missed 19 measured shifts of the substrate's own top atoms by 0.07 eV on average, or 20% of their mean size (RPBE by 0.06 eV and PBEsol by 0.06 eV), and by 0.1 at most, and had the right sign in 15 of the 15 of 0.2 eV or more. It missed 34 binding energies by 0.20 eV on average, or 0.05% (RPBE by 0.26 eV and PBEsol by 0.27 eV), and by 0.7 at most. In a change of those from one species or surface to another it missed by 0.29 eV, or 23% of the changes' mean size. That met our own marks. On the molecules by which we chose the PAW files, r²SCAN's shifts differed on average from those of all-electron PySCF, whose whole core relaxes, by 0.03 eV for O (2%; 8 molecules; 0.05 eV in the final-state part alone) and 0.05 eV for C (1%; 10 molecules; 0.03 eV in the final-state part alone). No all-electron calculation has tested the frozen core of Ir. In tests on Al, Cu or Ru, a line moved by 0.02 eV on average and 0.07 at most with the holes twice as far apart, at the same coverage (6 holes, in PBEsol); by 0.01 eV on average and 0.02 at most with a finer k-mesh (6 holes, in PBEsol); by 0.04 eV on average and 0.14 at most with a cutoff of 600 eV and exact projectors (6 holes, in r²SCAN). At the top of a tall species the holes' distance moved one by 0.11 eV. No thicker slab of a metal was tested. No shift of a surface species from a free molecule was checked against measurements, and such a one also has the error of the face's vacuum level. The lines are for this coverage, and include the field of the species in the other cells. In three PBEsol tests outside metals, a quarter of the coverage moved a line by 0.14 to 0.37 eV, or 14 to 27% of the species' change to the vacuum level. A line also depends on its structure: bonds 0.02 Å shorter moved one molecule's Hf 4f by 0.22 eV.", "substrate": {"about": "Its own lines are of a hole in a supercell of 64 atoms of the bulk crystal, at the slab's calculated lattice. The scales' crystals have lattices of their own, so even a pure metal's line can differ a little from the one that sets its scale.", "binding_energy_eV": {"Ir 4f7/2": {"r²SCAN": 60.81, "RPBE": 60.81, "PBEsol": 60.81}}, "clean_face's_work_function_eV": {"r²SCAN": 5.71, "RPBE": 5.47, "PBEsol": 5.73}, "work_function_with_the_species_in_r²SCAN_eV": 5.3}, "lines": [{"line": "O 1s", "atom": "O1", "which_is": "O in CHO, bonded to C, and to Ir of the surface", "atoms_like_it_with_itself": 1, "bond_lengths_ang": {"C": [1.26], "surface Ir": [2.08]}, "height_over_the_clean_face's_outermost_heavy_atom_ang": 0.9, "binding_energy_eV": {"r²SCAN": 531.44, "RPBE": 531.46, "PBEsol": 531.58}, "shifts": [{"from": "free HCHO's O bonded to C", "eV": {"r²SCAN": -2.3, "RPBE": -2.53, "PBEsol": -2.29}, "initial-state_part_in_r²SCAN_eV": 1.57, "final-state_part_in_r²SCAN_eV": -3.87}], "in_r²SCAN": {"bader_charge_without_and_with_the_hole_e": [-1.11, -0.7], "species'_gain_of_bader_electrons_with_the_hole": 0.6, "correction_for_the_hole's_images_already_included_eV": -0.02}}, {"line": "C 1s", "atom": "C2", "which_is": "C in CHO, bonded to H and O, and to O of the surface", "atoms_like_it_with_itself": 1, "bond_lengths_ang": {"H": [1.1], "O": [1.26], "surface O": [1.26]}, "height_over_the_clean_face's_outermost_heavy_atom_ang": 1.4, "binding_energy_eV": {"r²SCAN": 286.99, "RPBE": 286.81, "PBEsol": 286.88}, "shifts": [{"from": "free HCHO's C bonded to 2 H and O", "eV": {"r²SCAN": -1.94, "RPBE": -2.2, "PBEsol": -1.97}, "initial-state_part_in_r²SCAN_eV": 2.02, "final-state_part_in_r²SCAN_eV": -3.96}], "in_r²SCAN": {"bader_charge_without_and_with_the_hole_e": [1.62, 0.4], "species'_gain_of_bader_electrons_with_the_hole": 1.32, "correction_for_the_hole's_images_already_included_eV": -0.02}}, {"line": "Ir 4f7/2", "atom": "Ir3", "which_is": "surface Ir bonded to 9 Ir, and to O of the species", "atoms_like_it_with_itself": 1, "bond_lengths_ang": {"Ir": "2.68 to 2.75", "species O": [2.08]}, "height_over_the_clean_face's_outermost_heavy_atom_ang": -1.2, "binding_energy_eV": {"r²SCAN": 60.61, "RPBE": 60.61, "PBEsol": 60.62}, "shifts": [{"from": "the substrate's own line", "eV": {"r²SCAN": -0.2, "RPBE": -0.2, "PBEsol": -0.19}, "initial-state_part_in_r²SCAN_eV": -0.24, "final-state_part_in_r²SCAN_eV": 0.04}], "in_r²SCAN": {"bader_charge_without_and_with_the_hole_e": [0.2, 0.03], "correction_for_the_hole's_images_already_included_eV": 0.0}}, {"line": "O 1s", "atom": "O4", "which_is": "surface O bonded to Ir, and to C of the species", "atoms_like_it_with_itself": 1, "bond_lengths_ang": {"Ir": [2.1], "species C": [1.26]}, "height_over_the_clean_face's_outermost_heavy_atom_ang": 0.9, "binding_energy_eV": {"r²SCAN": 531.36, "RPBE": 531.38, "PBEsol": 531.5}, "in_r²SCAN": {"bader_charge_without_and_with_the_hole_e": [-1.12, -0.71], "correction_for_the_hole's_images_already_included_eV": -0.02}}, {"line": "Ir 4f7/2", "atom": "Ir5", "which_is": "surface Ir bonded to H and 9 Ir", "atoms_like_it_with_itself": 1, "bond_lengths_ang": {"H": [1.59], "Ir": "2.66 to 2.76"}, "height_over_the_clean_face's_outermost_heavy_atom_ang": -1.2, "binding_energy_eV": {"r²SCAN": 60.69, "RPBE": 60.68, "PBEsol": 60.65}, "shifts": [{"from": "the substrate's own line", "eV": {"r²SCAN": -0.12, "RPBE": -0.13, "PBEsol": -0.16}, "initial-state_part_in_r²SCAN_eV": -0.3, "final-state_part_in_r²SCAN_eV": 0.18}], "in_r²SCAN": {"bader_charge_without_and_with_the_hole_e": [0.01, -0.19], "correction_for_the_hole's_images_already_included_eV": 0.0}}], "agreement_of_the_functionals": {"shifts_whose_sign_they_agree_on": 4, "shifts_whose_sign_they_disagree_on": 0, "their_mean_span": "0.14 eV, or 12% of the shifts' mean size"}, "clean_face's_top_atoms'_binding_energies_in_r²SCAN_eV": ["O bonded to 3 Ir, 0.0 Å deep: 530.22", "Ir bonded to O and 9 Ir, 1.2 Å deep: 60.71", "Ir bonded to 9 Ir, 1.3 Å deep: 60.08", "Ir bonded to 12 Ir, 3.4 Å deep: 60.88"], "structure": {"about": "In Å, with z along the outward normal. The atoms with lines are numbered, and the rest of the species and the slab's nearest atoms follow.", "cell_ang": [[10.844, 0.0, 0.0], [-5.422, 9.391, 0.0], [0.0, 0.0, 21.0]], "atoms": ["O1 0.00 0.00 0.00", "C2 1.13 -0.02 0.55", "Ir3 -0.18 0.06 -2.07", "O4 2.27 -0.01 0.02", "Ir5 1.15 2.46 -2.08", "H 1.12 -0.06 1.65", "H 1.13 2.55 -0.50", "Ir 2.51 0.06 -2.07", "Ir -0.22 4.73 -2.06", "Ir 2.52 4.73 -2.13", "Ir -0.21 3.20 -4.28", "Ir 1.15 0.85 -4.25", "Ir -1.54 2.45 -2.06", "Ir 2.50 3.20 -4.30", "Ir -0.20 -1.49 -4.29", "Ir -1.54 0.84 -4.28", "Ir 3.88 2.43 -2.14", "Ir -1.62 -2.26 -2.05", "Ir -2.93 0.00 -2.05", "Ir 1.19 -2.32 -2.09", "O -0.22 -3.06 -0.81", "O -2.92 1.61 -0.83", "Ir 3.83 -2.28 -2.06"]}, "run_times": ["the ground state of a slab in VASP, in PBEsol and then RPBE and then r²SCAN (72 atoms): 1,923 s on 16 vCPUs (Intel Xeon).", "a core hole of a slab in VASP, in PBEsol and then RPBE and then r²SCAN, 5 runs (72 atoms): 2,000 to 3,141 s each on 16 vCPUs (AMD EPYC)."]}